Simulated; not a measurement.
{"formula": "CuInSe2", "space_group": "I-42d", "property": "the elastic constants, and the bulk, shear and Young's moduli", "method": {"name": "small strains, starting from the crystal as relaxed in LDA", "program": "our DFT code", "run_in": "LDA", "as_run": ["Our DFT code strained the relaxed crystal, in LDA."], "in_general": "The cell is strained slightly along each independent direction, its atoms are relaxed, and the elastic constants are read from the stresses, in the ground state's own method and magnetic order. The moduli are Hill's means for a dense polycrystal at 0 K. They say how a perfect crystal gives at first, and nothing of when it yields or breaks. Our DFT code, VASP or ABINIT gives the forces and stresses, and our own scripts fit the constants to them. Outside our DFT code they also relax the atoms, and they correct VASP's stress for its cutoff."}, "notes": ["Our DFT code strained the relaxed crystal, in LDA."], "structure": {"cell": {"a": 5.701, "c": 11.466}, "sites": [["Cu", "4a", 0, 0, 0], ["In", "4b", 0, 0, 0.5], ["Se", "8d", 0.2147, 0.25, 0.125]], "relaxed_in": "LDA", "starting_structure": "a measured one from the Crystallography Open Database"}, "values": {"bulk_modulus_in_GPa": 70, "shear_modulus_in_GPa": 24, "Young's_modulus_in_GPa": 66}, "notes_on_the_results": {"notes": ["Elastic constants in GPa (atoms relaxed under strains of about 2%, x along a and y in the plane of a and b): C₁₁ = 88.8, C₁₂ = 60.0, C₁₃ = 60.1, C₃₃ = 89.4, C₄₄ = 34.8, C₆₆ = 34.5.", "A polycrystal, by Hill's mean: bulk modulus 69.7 GPa, shear modulus 24.4 GPa, Young's modulus 65.6 GPa, Poisson's ratio 0.34."]}, "run_times": {"this_calculation": ["Our DFT code, LDA relaxation in a fixed cell for the elastic constants, 4 runs (8 atoms, 12×12×12 k-mesh, 6 steps): 82 s to 7.5 min each on 16 vCPUs, summing to 18 min."]}}